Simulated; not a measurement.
{"film": "amorphous Ga–Zn oxide (Ga:Zn = 1:5)", "defect": "one added H", "series": "Added H atoms in amorphous Ga–Zn oxide (Ga:Zn = 1:5), from site to site", "method": "Plane-wave PAW DFT in our DFT code, at the one k-point (¼, ¼, ¼) and at the film's own fixed lattice. r²SCAN found the structures, with the middle of a smooth cutoff at 330 eV in the searches and then at 540 eV. HSE06, DD-PBE0 and HISS are single points at those structures, at 510 eV. DD-PBE0 has 1/ε∞ = 0.288 of exact exchange, by the film's calculated ε∞, and HISS is a double range-separated hybrid. An even number of electrons was relaxed without spin, and then tested for a lower magnetic state in r²SCAN, but in the hybrids only at saddles with a narrow gap. \"HSE06, relaxed\" is no single point, but has each structure converged again in HSE06. At each charge DFT relaxed starting structures about the site, and for a full shell that stayed there a learned potential proposed more. The lowest form at the site was taken, which needn't be the lowest in the cell. Where hops were searched, it then settled, step by step, into any lower minimum that it reaches with its electrons kept, either over less than 0.2 eV or, if that minimum is no hop away, by a way no higher than its lowest hop. Values are for the settled form unless they say otherwise. H was searched throughout one sphere, of radius 3.5 Å about an O, so its forms lie at different places. At +1 it's a hydroxyl. At −1 it was searched as H⁻ on metal, and separately as a hydroxyl beside two electrons that metals trap within 4.2 Å of the H, and a level takes the lower of those in each method unless it says otherwise. That second search mostly began by drawing two metals together as the O between them made way. It had no learned potential, hops or settling, so how fast its form arises is unknown, and charge 0 wasn't started from it. A formation energy has the Fermi level at the conduction edge, counts O from ½O₂ and H from ½H₂ at rest, and has Kumagai and Oba's correction for a charge's images. A level (q/q′) is the Fermi level at which those charges tie. Levels are counted from the same method's conduction edge in the perfect cell, with its atoms at rest, so a negative one is in the gap and a positive one in the band. That edge is at Γ, from a 2×2×2 mesh. Electrons that spread over more than a quarter of the atoms are the band's, and give no value. Atoms' shares and charges, lengths and harmonic wavenumbers are r²SCAN's. A free energy adds the ideal gas and three modes for each atom that comes or goes, and no other change in the film's vibrations or edges. To see whether the glass itself had relaxed, each full shell's form was undone, with any missing O put back in the best of up to 25 holes. A form one hop away wasn't, and may include such a gain. It's the end of one of the lowest few hops, and others may end lower. In, Ga and Zn count as bonded to O within 2.65, 2.35 and 2.5 Å, and to H within 2.45, 2.2 and 2.25. A bond to O is broken or made if it passes that by 0.15 Å on both sides. Coordinates are in Å from the O, the vacant site, the H or the middle of two H.", "film's_making": "The film is modelled by 7 cubic, periodic and stoichiometric cells of 150 atoms, with no surface and no hydrogen of their own. A learned potential cooled each from a melt, at 30 K/ps from 1,900 to 700 K, at no pressure. Most compositions were cooled more slowly, but those like this one then tend to crystallise. 1 more of this film's cells was dropped for beginning to crystallise. r²SCAN relaxed the cells to zero pressure, though a cube keeps a shear stress of about 1 GPa, and aged them: it put a vacancy (neutral, and +2) or a proton at each O, or a hydride beside each metal atom, relaxed, undid that and relaxed again, and kept any form that was over 0.04 eV lower with no O–O or metal–metal bond. A wider search can still find lower ones. A sputtered or ALD film isn't made so, and its structure may differ.", "known_errors": "At 34 sites r²SCAN's search was repeated with twice the effort and another seed. Of their 60 forms, 49 kept their energy within 0.05 eV. Seven came out lower, by up to 0.4 eV (about 30% of r²SCAN's gap), and four higher, by up to 0.75. Forms in five compositions were relaxed again in cells eight times as large, in r²SCAN at the lower cutoff and with no new search. Some bare vacancies then gave their electrons to the band, and fell by 0.4 to 1.5 eV (30% of r²SCAN's gap or more), so the small cell can hold forms that a film wouldn't. They were all three neutral ones whose filled level lay within 0.3 eV of the conduction edge, three of 13 from there to 0.7, and seven of nine at +1 within 0.6, but none of 13 deeper forms. With electrons kept at the defect, 39 levels moved by 0.05 eV (root mean square; 4% of that gap), and 81 formation energies by 0.06, but 20 others, in which more than five atoms move over 0.5 Å, by 0.18 (15%). At the same structures, 16 r²SCAN levels differed in VASP by 0.04 eV, and 40 formation energies by 0.07 (root mean squares; 3 and 5% of the gap). From each method's conduction edge, 29 levels lay on average 0.57 eV higher in r²SCAN than in the RPA with G₀W₀'s edge, and 0.40 higher in HSE06 (19 and 14% of G₀W₀'s gap). DD-PBE0's and HISS's differed from the RPA's by 2 and 5% of it (root mean squares), though their gaps are 17% wider. Those tests were made before the hydroxyl was searched at −1. With about twice the starts its energy stayed within 0.05 eV at 17 of 24 sites, fell at six, by up to 0.3 eV (about 25% of r²SCAN's gap), and rose at one, by 0.4. A site then also starts from the whole cell's other minima, which lowered about one in eight, by a median of 0.3 eV and up to 1.2. Others may be missed by as much. In cells eight times as large, 20 forms with two electrons trapped beside one H were relaxed again too. Five of the nine whose filled level lay over r²SCAN's conduction edge or within 0.3 eV of it gave them to the band, but none of 11 deeper ones. With their electrons kept, their levels moved by 0.05 eV (root mean square; 3% of r²SCAN's gap). With the hydroxyl, 13 r²SCAN levels differed in VASP by 0.02 eV (2% of the gap), and 11 lay on average 0.57 eV over the RPA's, HSE06's 0.36 over, DD-PBE0's 0.04 under and HISS's 0.06 over (19, 12, 1 and 2% of G₀W₀'s gap). The correction for images puts its whole charge at the H, which by a model of two point charges lowers its level by about 0.02 eV.", "lab_check": "We found no measured thermodynamic level or formation energy of this defect in an amorphous film, so those and their trends with composition are unchecked. r²SCAN and HSE06 make H a shallow donor in crystalline ZnO, In₂O₃ and β-Ga₂O₃, as H or muonium is observed to be, while DD-PBE0 and HISS put its (+1/−1) level 0.3 eV under β-Ga₂O₃'s conduction edge. In dense amorphous InGaZnO₄ each method makes the lowest H⁺ stabler than the lowest H⁻ up to the conduction edge, in all eight cells, and in HSE06 no neutral atom was stable at any of 58 sites, as measured carriers and muons imply. A hydroxyl beside two trapped electrons, which was searched after that check, is stabler than the cell's lowest H⁺ at the edge in one of them in DD-PBE0 and HISS, and in none in r²SCAN or HSE06. With no bar set, H⁻'s filled level there (at the 50 or so sites where it stood out from the valence band) was on average 27% shallower in HSE06 than a measured state that grows with H but may be OH's, and 3 to 6% deeper in HISS and DD-PBE0. Five of hydrogen's harmonic wavenumbers in crystalline ZnO and In₂O₃ were 5.3% from measured ones in r²SCAN (root mean square, with the stretches' anharmonicity taken out), which just misses our bar of 5%. HSE06's gap of amorphous InGaZnO₄ is 21% under measured ones, and DD-PBE0's and HISS's are 8 to 9% over.", "cell": {"atoms": "Ga12 Zn60 O78", "side_Å": 12.34, "film's_density_g/cm³": 5.27}, "site": "cell 5, site 116, an O that was chosen at random, apart from its cell's others", "cell's_gap_eV": {"r²SCAN": 1.3, "HSE06": 2.52, "DD-PBE0": 3.59, "HISS": 3.4, "HSE06, relaxed": 2.54}, "calculated_static_permittivity_in_the_correction": 11.1, "charges": [{"charge": "+1", "starting_structures": "54, of which 15 went to another place or bonding", "hydrogen_is": "a hydroxyl", "hydrogen": [{"nearest_O_Å": 1.012, "next_O_Å": 1.61, "between_those_O_Å": 2.61, "nearest_O's_metals": "Ga at 1.90 Å (4 O), Zn at 2.08 Å (4 O), Zn at 2.26 Å (5 O)", "Bader_charge_e": 0.63}], "from_the_chosen_site_Å": 3.35, "film's_change": {"furthest_move": "Zn by 0.81 Å", "move_over_0.5_Å": "1 Zn and 1 O", "bonds_broken": "2 Zn–O"}, "atoms_within_3.5_Å_xyz": "H 0.00 0.00 0.00; O 0.58 0.81 -0.19; O -0.64 -1.39 0.50; Ga 2.34 0.19 -0.56; Zn 0.30 1.82 1.60; Zn 0.44 -2.25 -0.95; Ga -0.03 -1.39 2.22; Zn -0.79 2.34 -1.12; O 0.28 0.35 2.85; O 2.34 -1.67 -0.50; O 0.10 -1.40 -2.64; Zn -2.50 -1.79 0.32; Ga -1.49 -0.49 -2.79; O -0.80 1.25 -2.89; O -2.56 0.82 1.88; O -2.77 -0.92 -1.57; O -0.60 3.24 0.71; Zn 0.95 0.27 -3.34", "H's_wavenumbers_cm⁻¹": [2797, 1234, 1068], "formation_energy_eV": {"r²SCAN": -0.66, "HSE06": -0.43, "DD-PBE0": 0.01, "HISS": -0.14, "HSE06, relaxed": -0.42}, "of_which_the_images'_correction_in_r²SCAN_eV": 0.11, "to_add_for_a_free_energy_eV": {"for its H, against 0.05 bar of H₂": {"100 °C": 0.43}}}, {"charge": "0", "searched_without": "any start from the hydroxyl beside trapped electrons, which with one electron may be a form too, and the lowest", "starting_structures": "2, of which 1 gave electrons to the conduction band", "hydrogen_is": "H on metal", "hydrogen": [{"nearest_O_Å": 2.493, "its_metals": "Zn at 1.77 Å (4 O), Zn at 1.83 Å (3 O)", "Bader_charge_e": -0.25}], "from_the_chosen_site_Å": 3.14, "film's_change": {"furthest_move": "Zn by 0.54 Å", "move_over_0.5_Å": "1 Zn", "bonds_broken": "1 Zn–O"}, "formation_energy_eV": {"r²SCAN": 1.82, "HSE06": 2.29, "DD-PBE0": 2.35, "HISS": 2.45}}, {"charge": "−1", "searched_as": "H⁻ on metal", "starting_structures": "45, of which 7 went to another place or bonding and 4 gave electrons to the conduction band", "hydrogen_is": "H on metal", "hydrogen": [{"nearest_O_Å": 2.613, "its_metals": "Zn at 1.69 Å (3 O), Zn at 2.02 Å (4 O)", "Bader_charge_e": -0.48}], "from_the_chosen_site_Å": 2.92, "film's_change": {"furthest_move": "Zn by 0.91 Å", "move_over_0.5_Å": "2 Zn", "bonds_broken": "1 Zn–O", "bonds_made": "1 Zn–O"}, "atoms_within_3.5_Å_xyz": "H 0.00 0.00 0.00; Zn 1.16 -0.04 -1.23; Zn -0.56 -1.70 0.93; Zn -1.34 -0.55 -1.88; Zn 1.19 0.47 2.16; O -0.70 -2.36 -0.89; O 0.58 2.22 1.41; O 1.01 -1.47 2.05; Zn 0.54 2.78 -0.43; O 2.18 1.61 -1.00; O 0.13 0.06 -2.91; O -2.40 -0.99 1.41; O 2.33 -1.55 -0.96; O -2.61 0.81 -1.22; Zn -2.85 0.83 0.67; Zn 2.66 -1.81 0.90; O 3.15 0.09 1.51", "H's_wavenumbers_cm⁻¹": [1313, 834, 597], "highest_filled_Kohn–Sham_level_with_over_8%_on_H,_where_near_or_over_the_valence_edge_eV": {"r²SCAN": -1.09, "HSE06": -2.17, "DD-PBE0": -3.21, "HISS": -2.96, "HSE06, relaxed": -2.13}, "formation_energy_eV": {"r²SCAN": 0.7, "HSE06": 0.51, "DD-PBE0": 0.04, "HISS": 0.14, "HSE06, relaxed": 0.5}, "of_which_the_images'_correction_in_r²SCAN_eV": 0.12, "to_add_for_a_free_energy_eV": {"for its H, against 0.05 bar of H₂": {"100 °C": 0.28}}}, {"charge": "−1", "searched_as": "a hydroxyl beside two trapped electrons", "starting_structures": "89, of which 25 gave electrons to the conduction band, 12 went to another place or bonding and 5 trapped their charge elsewhere in the film, but the structure given came from a search of the whole cell, whose runs are in that one's record", "hydrogen_is": "a hydroxyl", "hydrogen": [{"nearest_O_Å": 0.969, "next_O_Å": 2.1, "between_those_O_Å": 2.92, "nearest_O's_metals": "Zn at 2.07 Å (5 O), Zn at 2.07 Å (5 O), Zn at 2.11 Å (4 O)", "Bader_charge_e": 0.57}], "trapped_electrons": {"of_the_highest_filled_level": "Zn with 2 O has 21% (and gains 0.63 e), Zn with 3 O has 16% (and gains 0.43 e)", "closest_of_those_metals": "Zn–Zn at 2.35 Å, against 3.22 in the perfect film"}, "from_the_chosen_site_Å": 3.27, "film's_change": {"furthest_move": "O by 1.94 Å", "move_over_0.5_Å": "6 O and 6 Zn", "bonds_broken": "1 Ga–O and 8 Zn–O", "bonds_made": "2 Ga–O and 8 Zn–O"}, "atoms_within_3.5_Å_xyz": "H 0.00 0.00 0.00; O 0.54 -0.65 0.48; O -1.73 1.17 0.17; Zn -0.70 -2.30 0.25; Zn -0.11 2.41 -0.78; O 0.14 1.16 -2.30; Zn 0.85 0.06 2.45; Zn 2.57 -0.54 0.11; O -1.48 -1.75 -1.56; Zn -2.74 -0.49 -0.51; O -2.29 -1.33 1.18; Zn -2.09 0.50 2.08; Zn -1.30 -0.19 -2.73; Zn 1.96 0.32 -2.43; O 2.35 -1.50 -1.72; O 2.63 0.57 1.88; O -0.55 1.25 3.17", "H's_wavenumbers_cm⁻¹": [3654, 921, 612], "trapped_electrons'_Kohn–Sham_level_eV": {"r²SCAN": -0.15, "HSE06": -0.76, "DD-PBE0": -1.67, "HISS": -1.19, "HSE06, relaxed": -0.79}, "formation_energy_eV": {"r²SCAN": 0.13, "HSE06": 0.0, "DD-PBE0": -0.38, "HISS": -0.07, "HSE06, relaxed": -0.02}, "of_which_the_images'_correction_in_r²SCAN_eV": 0.09}], "level_(+1/−1)_from_the_conduction_edge_eV": {"r²SCAN": 0.39, "HSE06": 0.21, "DD-PBE0": -0.19, "HISS": 0.03, "HSE06, relaxed": 0.2}, "that_level_with_each_form_at_−1_eV": {"searched as H⁻ on metal": {"r²SCAN": 0.68, "HSE06": 0.47, "DD-PBE0": 0.02, "HISS": 0.14, "HSE06, relaxed": 0.46}, "searched as a hydroxyl beside two trapped electrons": {"r²SCAN": 0.39, "HSE06": 0.21, "DD-PBE0": -0.19, "HISS": 0.03, "HSE06, relaxed": 0.2}}, "stable_charge_at_the_conduction_edge,_before_any_hop": {"r²SCAN": "+1", "HSE06": "+1", "DD-PBE0": "−1", "HISS": "+1", "HSE06, relaxed": "+1"}, "those_methods_agree_on_it": false, "notes": ["At charge 0, in relaxed HSE06, the electrons lie in the conduction band, so there is no value.", "At charge 0, the program warns of gap_may_close in relaxed HSE06.", "At charge 0, relaxing in HSE06 led to another structure, with a move of 1.9 Å, so that has no value.", "In the second form at −1, in r²SCAN, the highest filled level lies over the conduction edge or within 0.3 eV of it, so in a larger cell the band may take its electrons.", "In the second form at −1, the film doesn't go back once the defect is undone, but in r²SCAN stays 0.60 eV over where it began."], "note_on_the_runs": "A run of rough relaxations has up to four, with the time of all and the steps of the longest.", "run_times": ["rough r²SCAN relaxations of a search, in our DFT code, 56 runs (150 to 151 atoms): 62 to 1,375 s each on 4 vCPUs (AMD EPYC, AMD EPYC 9755, Intel Xeon).", "relaxations with a learned potential, and not DFT, 2 runs (151 atoms): 4 to 6 s each on one shared H100.", "r²SCAN relaxation and single point, in our DFT code, 6 runs (150 to 151 atoms): 120 to 316 s each on 8 vCPUs (AMD EPYC, AMD EPYC 9755, Intel Xeon).", "single points in HSE06, DD-PBE0, HISS, with the search for lower states, in our DFT code, 4 runs (150 to 151 atoms): 496 to 2,717 s each on 16 vCPUs (AMD EPYC, AMD EPYC 9R45, Intel Xeon 6975P-C).", "HSE06 relaxation and single point, in our DFT code, 4 runs (150 to 151 atoms): 280 to 3,355 s each on 16 vCPUs (AMD EPYC, AMD EPYC 9R45, Intel Xeon 6975P-C).", "r²SCAN force constants by finite differences, in our DFT code, 3 runs (151 atoms): 130 to 557 s each on 8 vCPUs (AMD EPYC, Intel Xeon).", "the molecule H₂ in each method, in our DFT code (2 atoms): 46 s on one H200.", "single points in HSE06, DD-PBE0, HISS, with the search for lower states, in our DFT code (151 atoms): 35 s on one H100.", "HSE06 relaxation and single point, in our DFT code (151 atoms): 20 s on one H100.", "single points in r²SCAN, HSE06, DD-PBE0, HISS, with the search for lower states, in our DFT code (150 atoms): 4,962 s on 16 vCPUs (Intel Xeon).", "single points in HSE06, with the search for lower states, in our DFT code (150 atoms): 33 s on one H100."]}